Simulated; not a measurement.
{"formula": "Sr2MnMoO6", "space_group": "P1", "property": "magnetic ground state among collinear orders", "method": {"name": "r²SCAN+U (U = 1.7 eV on Mn and 2.7 eV on Mo)", "program": "dft", "known_error": "On oxides and halides with a U in our tests, it told rightly whether a magnet has a net moment or is an antiferromagnet in 158 of 184, missed measured ordered moments by 0.3 μB on average, and gave an order to 10 of 11 that really have none. Its competing phases and elements may have used any of our builds. Put on one zero, their energies agreed within 0.13 meV per atom in nine of ten, but about one magnetic run in fifty ended in another state."}, "notes": ["The moments are spins alone, and a site's is that within a sphere whose radius is about 0.4 of its atom's shortest bond. That holds only a third to three quarters of a 4d or 5d ion's spin.", "A label such as Mn2 counts that element's sites, in the structure's order.", "The gap in r²SCAN+U may be too narrow, but a U on Mo or W can also open a gap in a crystal that is really a metal."], "caution": "Some of these results are doubtful; see the notes after them.", "values": {"magnetic_order": "antiferromagnetic", "kind_of_order_is_decided_in_this_method": true, "net_moment_μB_per_formula_unit": 0.0, "site_moments_μB": {"Mn2": [3.27, -3.27], "Mn1": [3.32, -3.32], "Mo2": [0.46, -0.46], "Mo1": [0.47, -0.47], "O2": [0.07, -0.07], "O12": [0.06, -0.06], "O11": [0.03, -0.03]}, "list_of_orders": [{"order": "spins opposed in none of the Mn–Mo pairs at 3.88 Å, half at 3.90 Å and 1/4 at 3.92 Å", "energy_meV_per_magnetic_atom": -5.3}, {"order": "spins opposed in all of the Mn–Mo pairs at 3.88 Å, all at 3.90 Å and none at 3.92 Å", "energy_meV_per_magnetic_atom": -4.0}, {"order": "spins opposed in none of the Mn–Mo pairs at 3.88 Å, all at 3.90 Å and half at 3.92 Å", "energy_meV_per_magnetic_atom": -3.1}, {"order": "the ground state's order (spins opposed in all of the Mn–Mo pairs at 3.88 Å, all at 3.90 Å and half at 3.92 Å)", "energy_meV_per_magnetic_atom": -1.4}, {"order": "parallel spins", "energy_meV_per_magnetic_atom": 0}, {"order": "Mn opposed to Mo (spins opposed in all of the Mn–Mo pairs at 3.88 Å, all at 3.90 Å and all at 3.92 Å)", "energy_meV_per_magnetic_atom": 5.4}]}, "structure": {"cell": {"a": 5.529, "b": 5.594, "c": 9.631, "alpha": 74.64, "beta": 74.27, "gamma": 60.89}, "sites": [["Sr", "1a", 0, 0, 0], ["Sr", "1a", 0.2262, 0.2871, 0.243], ["Sr", "1a", 0.4681, 0.5438, 0.4946], ["Sr", "1a", 0.7391, 0.7711, 0.7495], ["Mn", "1a", 0.1092, 0.1498, 0.6228], ["Mn", "1a", 0.6091, 0.6505, 0.1226], ["Mo", "1a", 0.377, 0.3838, 0.8697], ["Mo", "1a", 0.8402, 0.9204, 0.3746], ["O", "1a", 0.0317, 0.4432, 0.9863], ["O", "1a", 0.2071, 0.8339, 0.259], ["O", "1a", 0.2476, 0.7499, 0.7548], ["O", "1a", 0.295, 0.2562, 0.7214], ["O", "1a", 0.4298, 0.0315, 0.4733], ["O", "1a", 0.4607, 0.5205, 0.0169], ["O", "1a", 0.5368, 0.9824, 0.9843], ["O", "1a", 0.7026, 0.2965, 0.2604], ["O", "1a", 0.7614, 0.2834, 0.7676], ["O", "1a", 0.7712, 0.7678, 0.228], ["O", "1a", 0.9076, 0.0642, 0.5204], ["O", "1a", 0.9398, 0.5781, 0.4945]], "relaxed_in": "r²SCAN+U (U = 1.7 eV on Mn and 2.7 eV on Mo)", "starting_structure": "a calculated one from the Alexandria database"}, "ground_state": {"method": "r²SCAN+U", "program": "dft", "energy_above_hull_meV_per_atom": 23}, "notes_on_the_results": {"notes": ["By their coarse meshes of k-points, the list's energies can be several meV off.", "The crystal's relaxation began in space group Cc with 20 atoms in the primitive cell, and didn't keep that symmetry.", "Started from a learned potential's guess instead, DFT relaxes the crystal into another form, with space group C2/m and 12.83 Å³ per atom, which is 21 meV per atom lower. That form is antiferromagnetic, with moments of up to 4.15 μB within atomic spheres.", "The crystal lies 23 meV per atom above another structure of this formula, a measured one (COD 1532956) in space group P2_1/c.", "Spins are opposed in half of the Mn1–Mo2 pairs at 3.87 Å and in half of the Mn1–Mo1 pairs at 3.88 Å. The pairs that O bridges at over 140° are Mn–O–Mo at 3.87 Å (157 to 162°), half opposed; Mn–O–Mo at 3.91 to 4.09 Å (165 to 179°), all opposed; and Mn–O–Mo at 4.04 Å (161 to 166°), all parallel.", "This is the lowest state found from 20 collinear starts. The list's distances and energies, per Mn or Mo atom, are from rougher runs with fewer k-points, on the structure relaxed from parallel spins. With the two compared states relaxed and with the full k-points, this state lies 21 meV per Mn or Mo atom below parallel spins. The order that is lowest in the list has no final run to set against this one, so the pattern of the opposed spins is in doubt. The list leaves out further states, from −1.3 up.", "This order ends lower than in the list, after a relaxation that shifts atoms by up to 0.29 Å.", "The electrons with a U may settle in several states, and this is the lowest that a search found in this cell."]}}